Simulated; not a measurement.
{"formula": "BaMo6Te3S3", "space_group": "P-6", "property": "orbital make-up of the electronic states", "method": {"name": "r²SCAN+rVV10, with Löwdin's projections of the states", "program": "our DFT code", "known_error": "In our tests on 61 crystals, our DFT code and VASP agreed within 0.05 eV on a centre and 1 point on a share nine times in ten, but another choice of orbitals often changes a share by 10 to 60% of itself, and typically moves a centre by 0.1 eV, or by 0.3 for an early metal's d and 0.7 for a metal's p."}, "notes": ["Our DFT code projects the states on free atoms' orbitals, made orthogonal by Löwdin's method, and our own script averages over energy, so counts and shares are approximate.", "A shell's centre is the mean energy of the middle 80% of its filled states, over all its element's atoms, and its marks are the means around their 10% and 90% points. Its count includes its share of the bonds, so a formally empty shell has one too.", "Energies are from the Fermi level, and states are counted down to −17 eV. A shell may have gaps between its marks, so its centre is a mean and needn't be a level. Weight in a distant band can pull a mark far out, and the centre too.", "Densities of states are of both spins, and are converged to about 5%, except beside narrow peaks and in dips. Those at the Fermi level are averaged over about 0.1 eV, so beside a steep edge they take in its tail.", "The rest of the states lies in shells that aren't named, such as most elements' outer s, or in no orbital, as between the atoms. Most metals' empty p shells aren't projected on, so their neighbours' counts and shares take in part of that weight.", "The empty d shell of Ba is projected on for the shares, and not for the counts.", "The d shell of Ba is wide enough to take in part of the neighbours' states, so its weight at the Fermi level can be too high.", "These states are calculated without spin–orbit coupling, which would split Ba 5p and Te 5p."], "caution": "The crystal's structure or ground state is in some doubt; see the notes after the results.", "structure": {"cell": {"a": 9.105, "c": 4.491}, "sites": [["Ba", "1a", 0, 0, 0], ["Mo", "3j", 0.1685, 0.4991, 0], ["Mo", "3k", 0.1637, 0.6648, 0.5], ["Te", "3k", 0.3299, 0.0275, 0.5], ["S", "3j", 0.0188, 0.6608, 0]], "relaxed_in": "r²SCAN+rVV10", "starting_structure": "a calculated one, made by putting other elements into a structure from the Materials Project or the Crystallography Open Database and relaxing it with the learned potential PET-OMat"}, "values": {"filled_shells": {"Ba 5p": {"electrons_per_atom": 6.0, "centre_eV": -14.35, "lower_mark_eV": -14.9, "upper_mark_eV": -13.5}, "Mo 4d": {"electrons_per_atom": 5.2, "centre_eV": -3.19, "lower_mark_eV": -6.2, "upper_mark_eV": -1.4}, "Te 5s": {"electrons_per_atom": 1.8, "centre_eV": -12.01, "lower_mark_eV": -12.2, "upper_mark_eV": -8.4}, "Te 5p": {"electrons_per_atom": 4.5, "centre_eV": -3.42, "lower_mark_eV": -5.5, "upper_mark_eV": -1.7}, "S 3p": {"electrons_per_atom": 4.6, "centre_eV": -4.46, "lower_mark_eV": -6.1, "upper_mark_eV": -1.8}}, "states_at_the_fermi_level_per_eV_per_atom": 0.013, "mean_states_per_eV_per_atom_in_ranges_from_the_fermi_level": {"−1.5 to 0 eV": 0.26, "−0.3 to 0 eV": 0.046, "0 to 0.3 eV": 0.094, "0 to 1.5 eV": 0.69}, "shares_at_the_fermi_level_percent": {"Mo 4d": 77, "Te 5p": 8, "Ba 5d": 6, "S 3p": 6, "the rest": 3}, "states_at_the_fermi_level_per_eV_per_atom_of_its_element": {"Ba 5d": 0.01, "Mo 4d": 0.021, "Te 5s": 0.0, "Te 5p": 0.004, "S 3p": 0.003}}, "ground_state": {"method": "r²SCAN+rVV10", "program": "our DFT code", "energy_above_hull_meV_per_atom": 24, "magnetic_order": "none"}, "notes_on_the_results": {"notes": ["Within 1.5 eV of the Fermi level the density of states, per eV and atom and averaged over about 0.1 eV, is highest (1.26) at +1.25 eV. Unaveraged, it is under 0.002, as in a gap or a very light band, from about −0.17 to +0.17 eV.", "The remaining notes are on the crystal's structure and ground state.", "The ground state's bands, in r²SCAN+rVV10, touch or overlap only slightly, and that functional can close a real gap."]}, "run_times": {"this_property": ["Our DFT code, r²SCAN+rVV10 single point with density of states, 2 runs (13 atoms, 112 k-points, 1,215-point k-mesh for the density of states): 51 to 53 s each on 16 vCPUs (AMD EPYC).", "Of these, the runs added for the analysis of the shells (methods run: r²SCAN+rVV10) used 14 vCPU-minutes.", "Of these, the runs added for the analysis of the Fermi level (methods run: r²SCAN+rVV10) used 14 vCPU-minutes.", "A calculation may also rest on runs that weren't added for it."]}}